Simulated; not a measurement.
{"formula": "Mn(C4H4N2)2(SeCN)2", "space_group": "C2/m", "property": "phonon spectrum", "method": {"name": "harmonic phonons by finite displacements in r²SCAN+rVV10", "program": "The DFT code for the forces and phonopy 4.13 for the interpolation, with our own scripts for the force constants and sums", "known_error": "In our tests of r²SCAN on magnetic insulators, mostly with a U, the highest optical frequency at Γ, without any longitudinal shift, was typically 1% from the measured one and at worst 35% (17 crystals), and the entropy, which lacks the spins' part, up to 22% too low (4)."}, "notes": ["The force constants are from frozen waves at 6 distinct wavevectors, on a superlattice that is at least 13 Å across.", "The LO–TO splitting is from Born charges and ε∞ found by perturbation theory with PBEsol+U, on the crystal as relaxed in PBEsol+U, with a U of 3.9 eV on Mn, so the longitudinal modes and the highest frequency are less sure than the rest.", "The sums over the modes are given whether or not the crystal survives to each temperature, and leave out anharmonicity, thermal expansion and the spins' part.", "An instability between the calculated wavevectors could be missed, as could a weak one to a uniform strain.", "The Debye temperature is that of a Debye spectrum with the same mean frequency, and can lie far from the usual one, which rests on the sound waves.", "Wavevectors q are in the reciprocal axes of the conventional cell.", "The remaining notes are on the crystal's structure and ground state.", "Without a U, the gap in r²SCAN+rVV10 of a compound with moments on an open d shell can be several times too narrow.", "r²SCAN+rVV10 can choose the wrong magnetic order, or give one to a crystal that really has none."], "caution": "Some of these results are doubtful; see the notes after them.", "values": {"has_imaginary_modes": null, "highest_frequency_cm-1": 3194, "optical_frequencies_at_gamma_cm-1": [19, 50, 53, 59, 81, 88, 97, 98, 100, 104, 111, 112, 161, 164, 165, 172, 184, 201, 219, 222, 229, 265, 336, 348, 423, 430, 431, 445, 446, 446, 647, 647, 652, 657, 711, 714, 759, 768, 791, 805, 913, 924, 976, 989, 994, 994, 1048, 1054, 1064, 1066, 1112, 1121, 1153, 1153, 1245, 1263, 1264, 1265, 1369, 1374, 1440, 1446, 1517, 1521, 1554, 1557, 1634, 1638, 2063, 2071, 3172, 3172, 3177, 3177, 3188, 3190, 3192, 3192], "frequencies_at_zone_boundary_cm-1": {"q = (0, 0, 1/2)": [16, 31, 33, 40, 42, 47, 53, 79, 89, 94, 99, 101, 106, 111, 112, 161, 164, 169, 170, 186, 200, 214, 219, 229, 273, 331, 353, 424, 432, 433, 443, 445, 448, 644, 647, 653, 659, 711, 714, 761, 766, 789, 807, 915, 922, 981, 985, 990, 998, 1048, 1055, 1064, 1066, 1110, 1122, 1152, 1154, 1255, 1257, 1264, 1265, 1370, 1373, 1438, 1449, 1516, 1521, 1554, 1557, 1636, 1636, 2067, 2086, 3172, 3172, 3177, 3177, 3188, 3189, 3191, 3194], "q = (1/2, 1/2, 0)": [26, 32, 35, 47, 51, 56, 71, 82, 83, 94, 98, 101, 103, 130, 141, 145, 157, 169, 172, 184, 192, 203, 225, 231, 267, 343, 344, 426, 431, 436, 444, 444, 448, 646, 652, 652, 653, 713, 713, 763, 763, 798, 799, 918, 919, 981, 984, 993, 996, 1050, 1051, 1065, 1066, 1115, 1116, 1153, 1153, 1254, 1255, 1264, 1264, 1372, 1372, 1443, 1444, 1519, 1519, 1555, 1556, 1636, 1636, 2072, 2073, 3172, 3172, 3177, 3177, 3189, 3189, 3192, 3193], "q = (1/2, 1/2, 1/2)": [30, 33, 36, 44, 54, 58, 67, 83, 83, 90, 95, 104, 105, 134, 141, 143, 156, 167, 172, 181, 192, 203, 224, 224, 275, 343, 344, 428, 432, 436, 443, 446, 447, 644, 652, 654, 655, 712, 714, 763, 764, 799, 800, 917, 918, 980, 984, 993, 997, 1051, 1052, 1065, 1066, 1115, 1117, 1153, 1154, 1254, 1254, 1264, 1265, 1372, 1372, 1443, 1444, 1519, 1519, 1555, 1556, 1636, 1636, 2067, 2071, 3172, 3172, 3177, 3177, 3189, 3189, 3192, 3193], "q = (1, 0, 1/2)": [35, 36, 50, 54, 57, 64, 70, 70, 73, 106, 113, 116, 121, 130, 141, 144, 164, 166, 167, 169, 171, 201, 217, 234, 273, 338, 348, 421, 433, 442, 444, 448, 450, 646, 651, 653, 655, 710, 717, 761, 766, 794, 805, 912, 924, 977, 990, 994, 994, 1050, 1052, 1062, 1070, 1113, 1117, 1151, 1156, 1246, 1262, 1262, 1265, 1369, 1376, 1440, 1446, 1516, 1522, 1554, 1557, 1635, 1638, 2066, 2070, 3172, 3172, 3176, 3177, 3188, 3190, 3192, 3192], "q = (1, 0, 0)": [39, 45, 47, 49, 50, 56, 72, 75, 84, 104, 111, 119, 123, 125, 140, 142, 164, 165, 165, 174, 175, 204, 213, 240, 267, 332, 355, 420, 434, 442, 443, 447, 451, 648, 651, 653, 653, 711, 717, 763, 763, 790, 808, 914, 921, 982, 985, 990, 999, 1050, 1052, 1062, 1070, 1111, 1119, 1150, 1157, 1250, 1257, 1263, 1265, 1370, 1374, 1438, 1450, 1516, 1522, 1554, 1557, 1636, 1636, 2062, 2075, 3172, 3172, 3176, 3177, 3189, 3189, 3190, 3194]}, "dispersion_cm-1": {"(ζ, 0, 0)": {"ζ = 0": [0, 0, 0, 19, 50, 53, 59, 81, 88, 97, 100, 101, 104, 112, 114, 161, 164, 172, 177, 184, 201, 220, 222, 229, 270, 336, 348, 423, 431, 431, 445, 445, 446, 647, 647, 652, 657, 711, 714, 759, 768, 791, 805, 913, 924, 976, 989, 994, 994, 1048, 1054, 1064, 1068, 1112, 1122, 1153, 1154, 1245, 1263, 1264, 1266, 1369, 1374, 1441, 1446, 1517, 1521, 1554, 1557, 1634, 1638, 2071, 2088, 3172, 3172, 3177, 3177, 3188, 3190, 3192, 3192], "ζ = 1/2*": [25, 35, 40, 53, 54, 69, 75, 86, 86, 86, 88, 100, 108, 118, 119, 156, 165, 166, 170, 186, 200, 209, 211, 236, 268, 334, 351, 421, 434, 437, 444, 445, 449, 647, 650, 652, 655, 711, 715, 761, 766, 791, 805, 914, 923, 979, 987, 991, 997, 1049, 1053, 1063, 1068, 1112, 1120, 1151, 1155, 1252, 1258, 1263, 1265, 1369, 1374, 1442, 1445, 1516, 1522, 1554, 1557, 1635, 1637, 2067, 2080, 3172, 3172, 3177, 3177, 3188, 3189, 3192, 3193], "ζ = 1": [39, 45, 47, 49, 50, 56, 72, 75, 84, 104, 111, 119, 123, 125, 140, 142, 164, 165, 165, 174, 175, 204, 213, 240, 267, 332, 355, 420, 434, 442, 443, 447, 451, 648, 651, 653, 653, 711, 717, 763, 763, 790, 808, 914, 921, 982, 985, 990, 999, 1050, 1052, 1062, 1070, 1111, 1119, 1150, 1157, 1250, 1257, 1263, 1265, 1370, 1374, 1438, 1450, 1516, 1522, 1554, 1557, 1636, 1636, 2062, 2075, 3172, 3172, 3176, 3177, 3189, 3189, 3190, 3194]}, "(0, ζ, 0)": {"ζ = 0": [0, 0, 0, 19, 51, 53, 59, 81, 88, 97, 98, 103, 104, 111, 112, 161, 165, 172, 181, 184, 201, 219, 222, 234, 265, 336, 348, 429, 430, 431, 445, 446, 447, 647, 647, 652, 657, 711, 714, 759, 768, 792, 805, 913, 924, 976, 989, 994, 994, 1048, 1054, 1066, 1067, 1112, 1121, 1153, 1154, 1245, 1263, 1264, 1265, 1369, 1374, 1440, 1447, 1517, 1521, 1554, 1557, 1634, 1638, 2063, 2071, 3172, 3172, 3177, 3177, 3188, 3190, 3192, 3192], "ζ = 1/2*": [24, 31, 42, 43, 48, 72, 77, 84, 88, 92, 94, 100, 103, 117, 133, 147, 150, 168, 181, 196, 201, 202, 212, 238, 266, 341, 346, 424, 433, 435, 445, 446, 448, 647, 650, 652, 655, 713, 714, 761, 766, 797, 800, 917, 919, 980, 985, 992, 997, 1050, 1052, 1064, 1068, 1116, 1116, 1152, 1155, 1247, 1260, 1264, 1264, 1372, 1372, 1439, 1448, 1518, 1520, 1555, 1556, 1635, 1637, 2062, 2073, 3172, 3172, 3177, 3177, 3188, 3190, 3191, 3193], "ζ = 1": [39, 45, 47, 49, 50, 56, 72, 75, 84, 104, 111, 119, 123, 125, 140, 142, 164, 165, 165, 174, 175, 204, 213, 240, 267, 332, 355, 420, 434, 442, 443, 447, 451, 648, 651, 653, 653, 711, 717, 763, 763, 790, 808, 914, 921, 982, 985, 990, 999, 1050, 1052, 1062, 1070, 1111, 1119, 1150, 1157, 1250, 1257, 1263, 1265, 1370, 1374, 1438, 1450, 1516, 1522, 1554, 1557, 1636, 1636, 2062, 2075, 3172, 3172, 3176, 3177, 3189, 3189, 3190, 3194]}, "(0, 0, ζ)": {"ζ = 0": [0, 0, 0, 19, 50, 53, 60, 81, 88, 97, 98, 101, 104, 111, 112, 161, 164, 166, 172, 184, 201, 220, 222, 229, 280, 336, 348, 423, 431, 432, 445, 445, 446, 647, 647, 652, 657, 711, 714, 759, 768, 791, 806, 913, 924, 976, 989, 994, 994, 1048, 1054, 1064, 1066, 1112, 1123, 1153, 1153, 1245, 1263, 1264, 1266, 1369, 1374, 1442, 1446, 1517, 1521, 1554, 1557, 1634, 1638, 2071, 2093, 3172, 3172, 3177, 3177, 3188, 3190, 3192, 3192], "ζ = 1/4*": [6, 24, 27, 44, 46, 49, 58, 80, 85, 88, 99, 100, 107, 108, 117, 162, 163, 167, 171, 185, 201, 217, 220, 229, 276, 334, 351, 422, 432, 434, 443, 446, 447, 644, 647, 654, 658, 711, 714, 760, 767, 790, 807, 914, 923, 978, 987, 991, 997, 1048, 1055, 1064, 1066, 1111, 1123, 1152, 1153, 1251, 1259, 1264, 1266, 1370, 1374, 1442, 1445, 1516, 1521, 1554, 1557, 1635, 1637, 2069, 2090, 3172, 3172, 3177, 3177, 3188, 3189, 3192, 3193], "ζ = 1/2": [16, 31, 33, 40, 42, 47, 53, 79, 89, 94, 99, 101, 106, 111, 112, 161, 164, 169, 170, 186, 200, 214, 219, 229, 273, 331, 353, 424, 432, 433, 443, 445, 448, 644, 647, 653, 659, 711, 714, 761, 766, 789, 807, 915, 922, 981, 985, 990, 998, 1048, 1055, 1064, 1066, 1110, 1122, 1152, 1154, 1255, 1257, 1264, 1265, 1370, 1373, 1438, 1449, 1516, 1521, 1554, 1557, 1636, 1636, 2067, 2086, 3172, 3172, 3177, 3177, 3188, 3189, 3191, 3194]}}, "density_of_states": {"bin_width_cm-1": 200, "percent_of_modes": [26, 8, 7, 11, 9, 10, 7, 7, 2, 0, 2, 0, 0, 0, 0, 10]}, "mean_frequency_cm-1": 961, "mean_frequency_by_element_cm-1": {"Mn": 174, "C": 823, "N": 655, "H": 1675, "Se": 106}, "debye_temperature_of_the_mean_frequency_K": 1843, "widest_gap_cm-1": 1075, "branch_groups": [{"branches": 24, "range_cm-1": [0, 240], "kinetic_energy_percent": {"C": 34, "N": 28, "Se": 23, "Mn": 10}}, {"branches": 1, "range_cm-1": [265, 280], "kinetic_energy_percent": {"Mn": 48, "N": 26, "C": 16, "Se": 10}}, {"branches": 2, "range_cm-1": [331, 355], "kinetic_energy_percent": {"C": 63, "H": 37}}, {"branches": 6, "range_cm-1": [420, 451], "kinetic_energy_percent": {"C": 55, "N": 41}}, {"branches": 4, "range_cm-1": [644, 659], "kinetic_energy_percent": {"N": 55, "C": 33}}, {"branches": 2, "range_cm-1": [710, 717], "kinetic_energy_percent": {"C": 85}}, {"branches": 2, "range_cm-1": [759, 768], "kinetic_energy_percent": {"C": 45, "N": 36, "H": 18}}, {"branches": 2, "range_cm-1": [789, 808], "kinetic_energy_percent": {"H": 87, "C": 12}}, {"branches": 2, "range_cm-1": [912, 924], "kinetic_energy_percent": {"H": 78, "C": 22}}, {"branches": 4, "range_cm-1": [976, 999], "kinetic_energy_percent": {"H": 69, "C": 31}}, {"branches": 2, "range_cm-1": [1048, 1055], "kinetic_energy_percent": {"C": 63, "N": 28}}, {"branches": 2, "range_cm-1": [1062, 1070], "kinetic_energy_percent": {"N": 53, "C": 36, "H": 11}}, {"branches": 2, "range_cm-1": [1110, 1123], "kinetic_energy_percent": {"H": 53, "C": 35, "N": 12}}, {"branches": 2, "range_cm-1": [1150, 1157], "kinetic_energy_percent": {"C": 52, "H": 45}}, {"branches": 4, "range_cm-1": [1245, 1266], "kinetic_energy_percent": {"H": 41, "C": 38, "N": 21}}, {"branches": 2, "range_cm-1": [1369, 1376], "kinetic_energy_percent": {"H": 81, "N": 16}}, {"branches": 2, "range_cm-1": [1438, 1450], "kinetic_energy_percent": {"H": 49, "C": 38, "N": 13}}, {"branches": 2, "range_cm-1": [1516, 1522], "kinetic_energy_percent": {"H": 48, "C": 43}}, {"branches": 2, "range_cm-1": [1554, 1557], "kinetic_energy_percent": {"C": 52, "N": 42}}, {"branches": 2, "range_cm-1": [1634, 1638], "kinetic_energy_percent": {"C": 76, "H": 14}}, {"branches": 2, "range_cm-1": [2062, 2097], "kinetic_energy_percent": {"C": 59, "N": 41}}, {"branches": 4, "range_cm-1": [3172, 3178], "kinetic_energy_percent": {"H": 92}}, {"branches": 4, "range_cm-1": [3188, 3194], "kinetic_energy_percent": {"H": 91}}], "zero_point_energy_meV_per_atom": 178.7, "vibrational_free_energy_meV_per_atom": {"50 K": 178, "100 K": 176, "200 K": 167, "298 K": 154, "600 K": 91, "1000 K": -33}, "vibrational_entropy_J_per_K_mol_atoms": {"50 K": 2.5, "100 K": 5.8, "200 K": 11.0, "298 K": 15.0, "600 K": 24.9, "1000 K": 34.4}, "isochoric_heat_capacity_J_per_K_mol_atoms": {"50 K": 3.5, "100 K": 6.1, "200 K": 9.0, "298 K": 11.4, "600 K": 16.9, "1000 K": 20.4}, "isochoric_specific_heat_at_298_K_J_per_g_K": 0.725, "mean_on_site_force_constant_N_per_m": {"Mn": 121, "C": 795, "N": 611, "H": 232, "Se": 166}, "rms_displacement_along_one_axis_at_298_K_Å": null, "rms_displacement_along_one_axis_at_0_K_Å": null, "rms_displacement_by_axis_at_298_K_Å": null}, "structure": {"cell": {"a": 10.308, "b": 10.465, "c": 6.937, "beta": 116.27}, "sites": [["Mn", "2a", 0, 0, 0], ["C", "4i", 0.2017, 0, 0.5041], ["C", "8j", 0.1186, 0.2329, 0.839], ["C", "8j", 0.2113, 0.3257, 0.829], ["N", "4i", 0.0956, 0, 0.3402], ["N", "8j", 0.157, 0.1568, 0.01], ["H", "8j", 0.0119, 0.2187, 0.7079], ["H", "8j", 0.1785, 0.3861, 0.6883], ["Se", "4i", 0.3677, 0, 0.7403]], "relaxed_in": "r²SCAN+rVV10", "starting_structure": "a measured one from the Crystallography Open Database"}, "ground_state": {"method": "r²SCAN+rVV10", "program": "dft", "energy_above_hull_meV_per_atom": 265, "magnetic_order": "antiferromagnetic"}, "notes_on_the_results": {"notes": ["No mode is imaginary at the wavevectors that were calculated. Between them the interpolation dips to 10i cm⁻¹ in a few modes, which is probably its own error.", "The mode of 16 cm⁻¹ at q = (0, 0, 1/2) is within the calculation's noise of zero, and so might be imaginary.", "The optical frequencies at Γ are without the shift of the longitudinal modes, which takes none above the highest.", "The zone's boundary is listed only where a wave doubles the cell. The softest mode there has 40% of its kinetic energy on Se, 25% on C, 21% on N and 12% on Mn, and moves the atoms mostly along b.", "The displacements are unsettled and may be far off, and the sums at 50 to 200 K are less sure than the rest, since they rest on the longest waves, which the interpolation makes too soft.", "The forces are those of its calculated antiferromagnetic order at 0 K.", "The dispersion's lines are in the reciprocal axes of the conventional cell, and run from Γ up to the wave that doubles the primitive cell. A point with * is interpolated, which is least sure for the lowest branches, and can make a real mode imaginary. At ζ = 0 the longitudinal modes have their shift for that direction. Here the interpolation may well make the lowest modes too soft.", "The remaining notes are on the crystal's structure and ground state.", "Its volume ends 5% smaller than in the measured structure from which it began. The calculation leaves out thermal and zero-point expansion."]}, "run_times": {"this_property": ["r²SCAN+rVV10 single point, 200 runs (spin-polarised): from 26 s (54 atoms, 48 k-points) to 78 s (108 atoms, 24 k-points) on 16 vCPUs (AMD EPYC), summing to 3.0 h.", "PBEsol+U single point (54 atoms, 18 k-points, spin-polarised): 10 s on 16 vCPUs (AMD EPYC).", "PBEsol+U relaxation, 3 runs (54 atoms, spin-polarised): from 16 s (18 k-points, 2 steps) to 46 s (18 k-points, 13 steps) on 16 vCPUs (AMD EPYC), summing to 92 s.", "PBEsol+U single point with band energies, 2 runs (54 atoms, 60 k-points, spin-polarised): 43 s (bands at 44 k-points) and 49 s (bands at 58 k-points) on 16 vCPUs (AMD EPYC).", "PBEsol+U DFPT permittivity and Born charges with their ground state (54 atoms, 24 k-points, further k-points of its own for the field's response, spin-polarised): 70 s on 16 vCPUs (AMD EPYC).", "phonopy, phonon spectrum and thermal properties from given force constants (27 atoms): 9 s on 4 vCPUs (AMD EPYC).", "phonopy, phonon density of states from given force constants (27 atoms): 4 s on 4 vCPUs (AMD EPYC).", "phonopy, phonon dispersion from given force constants (27 atoms): 2 s on 4 vCPUs (AMD EPYC).", "Together these used 49 vCPU-hours."]}}